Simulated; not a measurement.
{"material": "Pt(001) on HfO₂(001) (baddeleyite structure)", "family": "metal films on oxides and halides", "design": {"metal": "Pt(001)", "substrate": "HfO2(001)"}, "interface": "Pt(001) on HfO₂(001) (baddeleyite structure)", "metal_structure": "fcc", "model": "A clean film on a clean face, at 0 K. It is strained to a common cell with at least six of its atoms to a layer, and never to a smaller one or a multiple of that, even where the two lattices match, so it usually meets the face at many different sites. The work of adhesion is the work to part them, or twice the metal's surface energy if that is less. The contact angle follows from it by the Young–Dupré equation.", "method": "r²SCAN+rVV10 with PAW at 450 eV, in the DFT code. The learned potential PET-MAD searched for the face's reconstruction and the film's placing, and DFT relaxed the lowest that it found, with the ceramic's lower half held and the film's outer layers rigid. There is no dipole correction. Each material's crystal and surface energy, and an insulator's band edges, were calculated once beforehand, and aren't among this design's timed runs.", "check_against_measurements": {"summary": "The work of adhesion was compared with published wetting, mostly read at second hand (Harding 1970, Ogino 1973, Li 1992, Gladkikh 2015, and others). Nearly all is of liquid drops, whose works were divided by 0.78, the median ratio of the liquids' measured tensions to the calculated surface energies. On 46 pairs, changes were 0.73 J/m² off, against 0.84 for predicting none, but changes of substrate alone were no better than predicting none, and Fe, Co and Ni on silica came out about 1 J/m² too low. So the least change is supported only for a change of metal. A single contact angle, fitted to all pairs, does better, at 0.60. Pairs that reacted in the laboratory were left out, though some are allowed here, such as Ti on MgO. The angle was not scored, and the height and the barrier are unchecked. Three pairs that were found later, on Y₂O₃ and BaTiO₃, were missed by 0.4 to 0.6 J/m², and leave those figures nearly as they are. Only 16 of the listed crystals were compared, so the rest are unchecked, as are films of Sb, Bi and compounds.", "properties": {"work of adhesion": {"bar": "missed, with an error in a change of 0.73 J/m² where at most 0.45 was allowed, and 73% of signs right where 80% were needed", "least_change_taken_as_resolved": "0.8 J/m²"}}, "failed": {"a work of adhesion's change between two substrates": "an error in a change of 0.68 J/m², against a bar of 0.45 and 0.60 for predicting no change"}}, "known_limit": "The work to part is the strained film's, while the metal's surface energy is the unstrained one. The contact angle, the cap on the work of adhesion and any interface energy therefore mix the two, and may be biased where the strain changes the film's area by over 5%, as it does in this cell. The size of that bias wasn't calculated.", "work_of_adhesion_J_per_m2": 1.52, "work_to_part_J_per_m2": 1.52, "work_to_part_before_sides_relax_J_per_m2": 2.0, "work_to_part_by_PET_MAD_J_per_m2": 0.95, "given_back_as_sides_relax_J_per_m2": {"film": 0.2, "ceramic": 0.29}, "contact_angle_degrees": 113, "metal_surface_energy_J_per_m2": 2.5, "ceramic_surface_energy_mean_of_both_faces_J_per_m2": 2.01, "first_layer_above_highest_ceramic_atom_angstrom": 1.53, "first_layer_to_nearest_ceramic_atom": {"Pt–O": {"least_angstrom": 2.01, "mean_angstrom": 2.37, "film_atoms": 13, "film_atoms_near_the_least": 9, "near_means_within_angstrom": 0.35}, "Pt–Hf": {"least_angstrom": 2.71, "mean_angstrom": 2.97, "film_atoms": 13, "film_atoms_near_the_least": 10, "near_means_within_angstrom": 0.35}}, "in_the_top_angstrom_of_a_cell_of_the_bare_face": "2 O and 1 Hf", "area_angstrom2": 105.6, "film_principal_strains": [0.0359, 0.0176], "angle_as_laid_between_film_shortest_in_plane_bond_and_face_shortest_repeat_degrees": 34.2, "k_mesh": [3, 3, 1], "electron_barrier_with_HSE06_edges_eV": 2.42, "ceramic_HSE06_gap_on_its_mesh_eV": 5.71, "barrier_range_over_the_middle_atoms_eV": 0.55, "barrier_definition": "The bulk's HSE06 conduction edge, lined up on the electrostatic potential at the slab's middle atoms, less the slab's r²SCAN+rVV10 Fermi level. The range is the span of those atoms' line-ups. That span is between single sites of a thin, relaxed slab, and isn't the mean's error. In 173 test designs the innermost atoms alone moved the mean by at most about 0.25 eV.", "bulk_HSE06_and_r2SCAN_edges_seconds_on_16_CPUs": 60, "crystals": ["HfO₂ is indexed in P21/c, with a = 5.092 Å, b = 5.184 Å, c = 5.259 Å, β = 99.3°, as DFT relaxed it."], "structure_relaxed_by_PET_MAD": {"cell_angstrom": [[10.185, 0.0, 0.0], [0.0, 10.368, 0.0], [0.0, 0.0, 28.495]], "elements": ["O", "O", "O", "O", "O", "O", "O", "O", "Hf", "Hf", "Hf", "Hf", "Hf", "Hf", "Hf", "Hf", "O", "O", "O", "O", "O", "O", "O", "O", "O", "O", "O", "O", "O", "O", "O", "O", "Hf", "Hf", "Hf", "Hf", "Hf", "Hf", "Hf", "Hf", "O", "O", "O", "O", "O", "O", "O", "O", "O", "O", "O", "O", "O", "O", "O", "O", "Hf", "Hf", "Hf", "Hf", "Hf", "Hf", "Hf", "Hf", "O", "O", "O", "O", "O", "O", "O", "O", "O", "O", "O", "O", "O", "O", "O", "O", "Hf", "Hf", "Hf", "Hf", "Hf", "Hf", "Hf", "Hf", "O", "O", "O", "O", "O", "O", "O", "O", "Pt", "Pt", "Pt", "Pt", "Pt", "Pt", "Pt", "Pt", "Pt", "Pt", "Pt", "Pt", "Pt", "Pt", "Pt", "Pt", "Pt", "Pt", "Pt", "Pt", "Pt", "Pt", "Pt", "Pt", "Pt", "Pt", "Pt", "Pt", "Pt", "Pt", "Pt", "Pt", "Pt", "Pt", "Pt", "Pt", "Pt", "Pt", "Pt", "Pt", "Pt", "Pt", "Pt", "Pt", "Pt", "Pt", "Pt", "Pt", "Pt", "Pt", "Pt", "Pt"], "positions_angstrom": [[1.488, 1.514, 5.5], [1.488, 6.698, 5.5], [6.58, 1.514, 5.5], [6.58, 6.698, 5.5], [3.794, 4.166, 5.854], [3.794, 9.35, 5.854], [8.887, 4.166, 5.854], [8.887, 9.35, 5.854], [0.268, 0.239, 6.414], [0.268, 5.422, 6.414], [5.36, 0.239, 6.414], [5.36, 5.422, 6.414], [2.623, 2.762, 6.657], [2.623, 7.946, 6.657], [7.715, 2.762, 6.657], [7.715, 7.946, 6.657], [4.128, 1.546, 7.155], [4.128, 6.73, 7.155], [9.22, 1.546, 7.155], [9.22, 6.73, 7.155], [1.038, 3.871, 7.583], [1.038, 9.055, 7.583], [6.131, 3.871, 7.583], [6.131, 9.055, 7.583], [1.408, 1.202, 8.057], [1.408, 6.386, 8.057], [6.501, 1.202, 8.057], [6.501, 6.386, 8.057], [3.356, 3.508, 8.587], [3.356, 8.692, 8.587], [8.449, 3.508, 8.587], [8.449, 8.692, 8.587], [5.029, 2.372, 8.974], [5.029, 7.555, 8.974], [10.122, 2.372, 8.974], [10.122, 7.555, 8.974], [2.172, 4.947, 9.362], [2.172, 10.131, 9.362], [7.265, 4.947, 9.362], [7.265, 10.131, 9.362], [3.828, 0.927, 9.732], [3.828, 6.111, 9.732], [8.92, 0.927, 9.732], [8.92, 6.111, 9.732], [0.587, 3.844, 10.377], [0.587, 9.028, 10.377], [5.68, 3.844, 10.377], [5.68, 9.028, 10.377], [1.064, 1.328, 10.675], [1.065, 6.5, 10.701], [6.142, 1.325, 10.704], [6.148, 6.498, 10.726], [2.945, 4.238, 11.218], [2.947, 9.415, 11.224], [8.025, 4.247, 11.251], [8.032, 9.418, 11.237], [4.581, 0.22, 11.618], [4.583, 5.386, 11.625], [9.683, 0.222, 11.596], [9.675, 5.406, 11.623], [1.716, 2.833, 12.005], [1.744, 7.988, 12.008], [6.798, 2.83, 12.019], [6.829, 8.0, 12.027], [3.388, 1.66, 12.423], [3.434, 6.831, 12.449], [8.466, 1.649, 12.39], [8.499, 6.829, 12.436], [0.19, 3.956, 12.96], [0.233, 9.127, 12.916], [5.303, 3.953, 12.957], [5.339, 9.147, 12.944], [0.651, 1.322, 13.329], [0.681, 6.5, 13.435], [5.752, 1.331, 13.445], [5.796, 6.501, 13.55], [2.598, 3.687, 13.82], [2.625, 8.829, 13.819], [7.624, 3.558, 13.923], [7.676, 8.755, 13.873], [4.152, 2.486, 14.278], [4.183, 7.639, 14.304], [9.236, 2.418, 14.232], [9.281, 7.613, 14.291], [1.398, 4.99, 14.684], [1.422, 10.208, 14.52], [6.548, 5.012, 14.77], [6.553, 10.213, 14.619], [3.018, 1.012, 15.075], [2.973, 6.273, 15.158], [8.353, 0.789, 15.022], [8.36, 6.036, 15.144], [4.982, 3.882, 15.502], [5.2, 8.997, 15.461], [0.222, 3.494, 15.461], [0.061, 9.037, 15.42], [10.124, 2.375, 17.185], [3.88, 3.2, 17.227], [1.613, 4.859, 17.412], [7.784, 3.992, 17.349], [5.637, 5.728, 17.296], [3.262, 7.115, 17.081], [0.963, 8.665, 17.196], [9.464, 6.391, 17.002], [7.125, 8.013, 17.315], [4.591, 9.687, 17.286], [2.224, 0.813, 17.03], [8.28, 10.511, 17.031], [6.119, 1.645, 17.215], [0.438, 0.488, 19.004], [4.274, 1.168, 19.14], [2.03, 2.797, 19.104], [8.258, 2.016, 19.142], [5.868, 3.615, 19.165], [3.576, 5.235, 19.172], [1.088, 6.846, 19.111], [9.801, 4.424, 19.158], [7.531, 6.072, 19.16], [5.06, 7.639, 19.137], [2.701, 9.159, 19.109], [9.053, 8.534, 19.072], [6.7, 10.03, 19.143], [10.202, 2.44, 21.032], [3.935, 3.238, 21.032], [1.584, 4.833, 21.032], [7.852, 4.035, 21.032], [5.501, 5.63, 21.032], [3.151, 7.225, 21.032], [0.801, 8.82, 21.032], [9.419, 6.428, 21.032], [7.068, 8.023, 21.032], [4.718, 9.618, 21.032], [2.368, 0.845, 21.032], [8.635, 10.415, 21.032], [6.285, 1.643, 21.032], [0.409, 0.446, 22.995], [4.326, 1.244, 22.995], [1.976, 2.839, 22.995], [8.244, 2.041, 22.995], [5.893, 3.636, 22.995], [3.543, 5.231, 22.995], [1.193, 6.826, 22.995], [9.81, 4.434, 22.995], [7.46, 6.029, 22.995], [5.11, 7.624, 22.995], [2.76, 9.219, 22.995], [9.027, 8.422, 22.995], [6.677, 10.016, 22.995]]}, "structure_relaxed_by_DFT": {"cell_angstrom": [[10.185, 0.0, 0.0], [0.0, 10.368, 0.0], [0.0, 0.0, 28.495]], "elements": ["O", "O", "O", "O", "O", "O", "O", "O", "Hf", "Hf", "Hf", "Hf", "Hf", "Hf", "Hf", "Hf", "O", "O", "O", "O", "O", "O", "O", "O", "O", "O", "O", "O", "O", "O", "O", "O", "Hf", "Hf", "Hf", "Hf", "Hf", "Hf", "Hf", "Hf", "O", "O", "O", "O", "O", "O", "O", "O", "O", "O", "O", "O", "O", "O", "O", "O", "Hf", "Hf", "Hf", "Hf", "Hf", "Hf", "Hf", "Hf", "O", "O", "O", "O", "O", "O", "O", "O", "O", "O", "O", "O", "O", "O", "O", "O", "Hf", "Hf", "Hf", "Hf", "Hf", "Hf", "Hf", "Hf", "O", "O", "O", "O", "O", "O", "O", "O", "Pt", "Pt", "Pt", "Pt", "Pt", "Pt", "Pt", "Pt", "Pt", "Pt", "Pt", "Pt", "Pt", "Pt", "Pt", "Pt", "Pt", "Pt", "Pt", "Pt", "Pt", "Pt", "Pt", "Pt", "Pt", "Pt", "Pt", "Pt", "Pt", "Pt", "Pt", "Pt", "Pt", "Pt", "Pt", "Pt", "Pt", "Pt", "Pt", "Pt", "Pt", "Pt", "Pt", "Pt", "Pt", "Pt", "Pt", "Pt", "Pt", "Pt", "Pt", "Pt"], "positions_angstrom": [[1.488, 1.514, 5.5], [1.488, 6.698, 5.5], [6.58, 1.514, 5.5], [6.58, 6.698, 5.5], [3.794, 4.166, 5.854], [3.794, 9.35, 5.854], [8.887, 4.166, 5.854], [8.887, 9.35, 5.854], [0.268, 0.239, 6.414], [0.268, 5.422, 6.414], [5.36, 0.239, 6.414], [5.36, 5.422, 6.414], [2.623, 2.762, 6.657], [2.623, 7.946, 6.657], [7.715, 2.762, 6.657], [7.715, 7.946, 6.657], [4.128, 1.546, 7.155], [4.128, 6.73, 7.155], [9.22, 1.546, 7.155], [9.22, 6.73, 7.155], [1.038, 3.871, 7.583], [1.038, 9.055, 7.583], [6.131, 3.871, 7.583], [6.131, 9.055, 7.583], [1.408, 1.202, 8.057], [1.408, 6.386, 8.057], [6.501, 1.202, 8.057], [6.501, 6.386, 8.057], [3.356, 3.508, 8.587], [3.356, 8.692, 8.587], [8.449, 3.508, 8.587], [8.449, 8.692, 8.587], [5.029, 2.372, 8.974], [5.029, 7.555, 8.974], [10.122, 2.372, 8.974], [10.122, 7.555, 8.974], [2.172, 4.947, 9.362], [2.172, 10.131, 9.362], [7.265, 4.947, 9.362], [7.265, 10.131, 9.362], [3.828, 0.927, 9.732], [3.828, 6.111, 9.732], [8.92, 0.927, 9.732], [8.92, 6.111, 9.732], [0.587, 3.844, 10.377], [0.587, 9.028, 10.377], [5.68, 3.844, 10.377], [5.68, 9.028, 10.377], [1.07, 1.33, 10.653], [1.071, 6.506, 10.67], [6.142, 1.323, 10.681], [6.146, 6.505, 10.692], [2.943, 4.256, 11.219], [2.942, 9.434, 11.226], [8.014, 4.272, 11.251], [8.017, 9.447, 11.234], [4.579, 0.239, 11.632], [4.594, 5.401, 11.628], [9.684, 0.233, 11.592], [9.678, 5.42, 11.615], [1.728, 2.833, 12.009], [1.753, 7.985, 12.004], [6.809, 2.82, 12.01], [6.809, 8.016, 12.026], [3.406, 1.683, 12.401], [3.444, 6.855, 12.415], [8.5, 1.696, 12.326], [8.496, 6.869, 12.355], [0.191, 3.97, 12.946], [0.236, 9.135, 12.89], [5.321, 3.966, 12.951], [5.291, 9.17, 12.988], [0.658, 1.33, 13.292], [0.666, 6.508, 13.361], [5.753, 1.337, 13.405], [5.782, 6.506, 13.455], [2.593, 3.66, 13.809], [2.628, 8.819, 13.824], [7.615, 3.509, 13.896], [7.659, 8.747, 13.824], [4.166, 2.483, 14.31], [4.194, 7.642, 14.303], [9.246, 2.412, 14.226], [9.252, 7.61, 14.237], [1.377, 4.984, 14.62], [1.388, 10.193, 14.482], [6.531, 4.988, 14.664], [6.557, 10.23, 14.623], [2.978, 1.001, 15.001], [2.941, 6.259, 15.036], [8.371, 0.73, 14.874], [8.333, 5.991, 14.991], [4.894, 4.018, 15.453], [5.551, 8.678, 15.542], [0.236, 3.497, 15.436], [0.006, 9.026, 15.359], [9.986, 2.242, 17.08], [3.774, 3.078, 17.127], [1.579, 4.771, 17.314], [7.686, 3.887, 17.21], [5.554, 5.64, 17.148], [3.178, 7.107, 16.986], [0.861, 8.564, 17.122], [9.465, 6.294, 16.888], [7.051, 7.903, 17.063], [4.463, 9.612, 17.095], [2.096, 0.725, 16.973], [8.218, 10.391, 16.959], [6.0, 1.515, 17.006], [0.279, 0.344, 18.899], [4.154, 1.091, 18.991], [1.873, 2.687, 18.982], [8.093, 1.891, 18.993], [5.76, 3.512, 19.0], [3.516, 5.165, 19.023], [1.036, 6.748, 18.999], [9.7, 4.314, 18.993], [7.452, 5.984, 18.988], [5.016, 7.564, 18.984], [2.64, 9.069, 18.989], [8.924, 8.381, 18.904], [6.556, 9.906, 18.98], [10.096, 2.336, 20.841], [3.829, 3.133, 20.841], [1.478, 4.728, 20.841], [7.746, 3.931, 20.841], [5.395, 5.526, 20.841], [3.045, 7.121, 20.841], [0.695, 8.716, 20.841], [9.313, 6.323, 20.841], [6.962, 7.918, 20.841], [4.612, 9.513, 20.841], [2.262, 0.74, 20.841], [8.529, 10.311, 20.841], [6.179, 1.538, 20.841], [0.303, 0.342, 22.804], [4.22, 1.139, 22.804], [1.87, 2.734, 22.804], [8.137, 1.937, 22.804], [5.787, 3.532, 22.804], [3.437, 5.127, 22.804], [1.087, 6.722, 22.804], [9.704, 4.329, 22.804], [7.354, 5.924, 22.804], [5.004, 7.519, 22.804], [2.654, 9.114, 22.804], [8.921, 8.317, 22.804], [6.571, 9.912, 22.804]]}, "run_times": ["search of a film's placings with PET-MAD (148 atoms): 225 s on 16 vCPUs (AMD EPYC).", "r²SCAN+rVV10 relaxation of a slab, 5 runs (52 to 148 atoms): 143 to 1,479 s each on 16 vCPUs (AMD EPYC, Intel Xeon).", "r²SCAN+rVV10 levels of a slab (148 atoms): 291 s on 16 vCPUs (Intel Xeon)."]}